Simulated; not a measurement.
{"formula": "CsH2PO4", "space_group": "P2_1/m", "property": "relaxed structure and ground state", "method": {"name": "r²SCANh", "program": "dft", "in_general": "The crystal is relaxed with density functional theory in a plane-wave PAW code, using r²SCANh, a hybrid of r²SCAN with a tenth of exact exchange, with spin. DFT starts from a learned potential's guess (PET-MAD or PET-OMat) where that lies near the starting structure, and from the starting structure too where the guess goes far. A few collinear magnetic orders are tried wherever a moment survives, and the relaxation keeps the starting symmetry unless such an order lowers it. All this is at 0 K, for perfectly ordered crystals, without zero-point energy, spin–orbit coupling, a Hubbard U or long-range dispersion forces. Here r²SCAN relaxes each crystal first and searches its magnetic orders. r²SCANh then relaxes it again on a coarser k-mesh, and its energy is corrected to the usual mesh by the change that r²SCAN shows between the two. That leaves an error of about 2 meV per atom in an insulator, and up to 20 in a metal. Where both functionals give a crystal no moments and a gap of over 0.15 eV, and r²SCAN shows that the coarser mesh displaces its structure, that is corrected in the same way.", "caveats": ["In the real crystal, the H of each of the shortest hydrogen bonds lies in one of two places at random. Here it lies midway between them."]}, "values": {"volume_Å3_per_atom": 14.46, "density_g_per_cm3": 3.3, "formation_energy_eV_per_atom": -1.973, "band_gap_eV": 6.88, "least_direct_gap_eV": 6.99, "magnetic_order": "none"}, "structure": {"cell": {"a": 4.908, "b": 6.292, "c": 7.892, "beta": 108.35}, "sites": [["Cs", "2e", 0.4709, 0.25, 0.7345], ["H", "2a", 0, 0, 0], ["H", "2e", 0.6782, 0.25, 0.3509], ["P", "2e", 0.0297, 0.25, 0.2329], ["O", "2e", 0.3488, 0.25, 0.3192], ["O", "2e", 0.8923, 0.25, 0.3885], ["O", "4f", 0.083, 0.5492, 0.8787]], "relaxed_in": "r²SCANh", "starting_structure": "a calculated one from the Materials Project", "before_relaxation": {"space_group": "P2_1/m", "cell": {"a": 4.949, "b": 6.589, "c": 8.039, "beta": 107.82}, "sites": [["Cs", "2e", 0.4494, 0.25, 0.7318], ["H", "2a", 0, 0, 0], ["H", "2e", 0.6723, 0.25, 0.345], ["P", "2e", 0.0316, 0.25, 0.2298], ["O", "2e", 0.3501, 0.25, 0.318], ["O", "2e", 0.8885, 0.25, 0.3828], ["O", "4f", 0.0796, 0.5555, 0.8802]]}}, "measured": ["Measured at an unlisted temperature, in space group P2_1: a = 4.883 Å, b = 6.372 Å, c = 7.906 Å and β = 107.73° (Itoh et al., Journal of the Physical Society of Japan 52, 2626, 1983; COD 1535907). That crystal had deuterium in place of hydrogen. The relaxed volume is 1.3% smaller. The relaxed crystal is more symmetric than the measured one: its cell's shape differs by strains of up to 1.1%, and its atoms are displaced by up to 0.20 Å."], "notes_on_the_results": {"notes": ["Relaxed CsH₂PO₄: space group P2_1/m, 16 atoms in the primitive cell, 14.46 Å³ per atom, 3.30 g/cm³", "Neighbours: Cs has 13 O at 3.13 to 3.91 Å. H1 has 2 O at 1.19 Å (180° apart). H2 has 1 O at 1.00 Å, and faces 1 O at 1.56 Å (O–H···O 172°). P has 4 O (1 at 1.50, 2 at 1.54 and 1 at 1.58 Å). O1 has 1 P at 1.50 Å and 3 Cs (1 at 3.14 and 2 at 3.33 Å). O2 has 1 H at 1.00 Å, 1 P at 1.58 Å and 4 Cs (1 at 3.26, 2 at 3.60 and 1 at 3.91 Å). O3 has 1 H at 1.19 Å, 1 P at 1.54 Å and 3 Cs (1 at 3.13, 1 at 3.39 and 1 at 3.42 Å). The shortest Cs–P distance is 3.87 Å.", "Formation energy: −1.973 eV per atom, from bcc Cs (space group Im-3m), H₂ molecules, black P (space group Cmce; measured enthalpies start from red P or else from white P, which lies higher) and O₂ molecules.", "Magnetism: no moments.", "r²SCAN had relaxed the crystal to 14.51 Å³ per atom.", "Band gap (r²SCANh): 6.88 eV, indirect, from the zone-boundary point k = (0.5, 0, 0) to Γ. The least direct gap is 6.99 eV, at Γ. On this structure r²SCAN's gap is 6.01 eV, and its least direct gap is 6.11 eV. Here k is in the reciprocal axes of the conventional cell."]}, "run_times": {"this_calculation": ["The learned potential PET-MAD, first guess at the structure, which DFT may not use (16 atoms): 13 s on 4 vCPUs (Intel Xeon).", "r²SCAN single point, 2 runs (16 atoms): 4 s (16 k-points) and 8 s (40 k-points, spin-polarised) on 4 vCPUs (AMD EPYC).", "r²SCAN single point, 2 runs (16 atoms, 162 k-points): 5 to 9 s each on 16 vCPUs.", "r²SCAN relaxation (16 atoms, 40 k-points, 7 steps): 14 s on 16 vCPUs (AMD EPYC).", "r²SCANh relaxation (16 atoms, 16 k-points, 6 steps): 51 s on 16 vCPUs (Intel Xeon).", "r²SCAN single point with band energies (16 atoms, 54 k-points, bands at 104 k-points): 8 s on 16 vCPUs (AMD EPYC).", "r²SCAN single point with band energies (16 atoms, 54 k-points, bands at 26 k-points): 7 s on 4 vCPUs (AMD EPYC).", "r²SCANh single point with band energies (16 atoms, 24 k-points, bands at 1 k-point): 16 s on 16 vCPUs (Intel Xeon).", "Together these used 30 vCPU-minutes."]}}